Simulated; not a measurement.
{"material": "amorphous Si₉₀N₁₀ at 2.528 g/cm³", "family": "covalent amorphous films", "design": {"base": "Si", "second": "N", "second_percent": 10, "third": null, "third_percent": 0, "fourth": null, "fourth_percent": 0, "packing": 105}, "nominal_atomic_percent": {"N": 10.0, "Si": 90.0}, "method": "One cell of this glass, which learned potentials quenched from the melt and DFT then relaxed. One cell's values scatter about the glass's. Springs hindered gas molecules from forming while it was hot, and where there is Si they also hinder any O from bonding to C or H. The density is an input. So fast a quench leaves far more dangling bonds than a real film has, and the composition may really crystallise or unmix. VASP then calculated the cells in r²SCAN+rVV10 at one k-point, without spin. A cell counts as relaxed if no force is over 0.15 eV/Å. A learned potential proposes how the ions follow a strain or a field, and directions in which it slides are pinned. That can leave one cell's modulus a fifth too high. The moduli are Voigt's averages, an upper bound. Neighbours are counted within 0.4 Å of the sum of their covalent radii but not across four-membered rings, and their means are over the atoms other than hydrogen. The mean bond length averages each kind of bond's median, and leaves out bonds to hydrogen. The formation energy is from the elements' crystals and molecules, whose runs had their own cutoff and k-meshes, with no correction. The electrons' responses are plain r²SCAN's. The spectrum is of independent electrons on a finer mesh, with the empty bands raised by HSE06's shift. The index is at 633 nm, from ε∞ in a finite field, with that spectrum's dispersion. A defect's absorption can pull a cell's index below √ε∞.", "check_against_measurements": {"summary": "Against measurements on deposited films, at their measured densities, this method's mean error, and its root-mean-square error in a change, were: Young's modulus 15% high and 31% (9 cases, and 4 with no value); index 31% high and 76% (10 cases, and 7 with no value); dielectric constant κ 4% low and 23% (13 cases, and 1 with no value). Over amorphous materials of all sorts, they were 1% high and 2% for 50 bond lengths, and 1% high and 13% for 53 coordination numbers. The index did no better than predicting no change. No formation energy or thermal conductivity was compared.", "properties": {"Young's modulus": {"bar": "missed, with an error in a change of 31%, against a bar of 22% and 143% for predicting no change", "least_change_taken_as_resolved": "37%"}, "dielectric constant κ": {"bar": "missed, with an error in a change of 23%, against a bar of 15% and 40% for predicting no change", "least_change_taken_as_resolved": "27%"}, "mean bond length": {"bar": "missed, with an error in a change of 2.7% among films, against a bar of 2% and 22% for predicting no change", "least_change_taken_as_resolved": "4%"}, "mean coordination number": {"bar": "missed, with an error in a change of 13% (15% among films), against a bar of 10% and 69% for predicting no change", "least_change_taken_as_resolved": "17%"}}, "failed": {"refractive index": "an error in a change of 76%, against a bar of 3.5% and 18% for predicting no change"}}, "atoms_in_the_cell": {"N": 10, "Si": 90}, "density_g_per_cm3": 2.528, "youngs_modulus_gpa": 134.163, "mean_coordination": 3.88, "mean_bond_length_angstrom": 2.24, "formation_energy_ev_per_atom": 0.071, "pressure_gpa": 3.858, "bulk_modulus_gpa": 99.095, "shear_modulus_gpa": 52.639, "hse06_gap_between_levels_at_gamma_ev": 0.437, "failures": ["It gave no response to a field. Its ε∞ was very uneven or far too large, as a level in the gap can make it, and is left out."], "structure_from_the_learned_potential": {"cubic_cell_side_angstrom": 12.056, "positions_angstrom": {"N": [[4.591, 10.642, 1.532], [3.164, 9.976, 11.387], [1.735, 11.775, 4.346], [0.187, 9.715, 3.264], [2.537, 8.709, 1.856], [10.382, 8.358, 5.26], [11.542, 0.287, 2.923], [5.912, 10.296, 11.008], [1.727, 11.291, 1.499], [0.189, 10.262, 5.986]], "Si": [[3.47, 7.241, 1.498], [9.861, 2.086, 9.208], [6.789, 11.721, 10.5], [4.911, 3.368, 5.78], [1.476, 9.514, 9.01], [4.473, 5.124, 7.263], [8.755, 7.682, 5.193], [4.794, 11.351, 3.105], [5.668, 7.569, 0.609], [5.575, 6.91, 6.302], [3.586, 1.498, 6.068], [4.506, 9.511, 10.312], [3.375, 0.902, 9.744], [11.569, 6.808, 2.62], [7.194, 8.713, 3.7], [1.257, 8.389, 3.01], [3.614, 9.918, 8.109], [5.936, 9.879, 0.668], [9.718, 8.19, 1.541], [11.445, 5.296, 4.468], [11.689, 2.978, 5.055], [6.637, 11.868, 8.115], [11.794, 9.593, 7.526], [7.523, 7.688, 7.279], [10.834, 11.063, 11.452], [0.921, 7.824, 10.593], [0.914, 6.365, 5.901], [1.91, 3.094, 5.638], [2.185, 4.876, 7.069], [0.786, 11.9, 0.133], [1.334, 11.548, 6.009], [6.826, 5.244, 2.533], [11.194, 9.768, 4.667], [7.737, 10.012, 7.232], [7.957, 2.936, 8.206], [7.867, 6.779, 1.13], [8.113, 10.087, 1.662], [7.35, 3.756, 11.654], [2.999, 10.155, 1.049], [7.617, 7.211, 9.625], [2.417, 7.756, 4.895], [1.019, 3.193, 1.668], [5.426, 7.306, 10.364], [5.861, 6.758, 3.991], [9.246, 5.36, 5.182], [5.298, 1.409, 10.947], [11.217, 7.596, 6.658], [10.753, 5.123, 11.402], [5.561, 10.033, 4.799], [0.638, 2.082, 11.782], [9.718, 10.208, 8.356], [8.658, 11.811, 11.949], [3.153, 0.637, 3.964], [10.279, 11.803, 4.055], [11.4, 3.206, 7.722], [5.455, 4.314, 0.834], [6.743, 2.407, 4.855], [1.048, 4.227, 8.902], [7.498, 11.176, 5.272], [4.928, 5.153, 9.532], [4.279, 0.08, 7.769], [3.1, 2.405, 2.423], [2.243, 2.851, 10.33], [9.258, 2.225, 2.591], [2.127, 11.121, 10.518], [8.506, 5.691, 11.252], [5.047, 2.093, 1.158], [11.917, 6.029, 9.633], [11.525, 2.035, 2.934], [8.229, 11.957, 3.046], [3.624, 6.27, 3.585], [9.401, 4.583, 7.391], [2.145, 6.306, 11.936], [4.157, 8.738, 6.17], [0.327, 5.37, 1.021], [3.55, 4.561, 11.275], [10.084, 6.598, 8.365], [6.245, 3.231, 9.743], [10.184, 1.19, 5.898], [10.945, 8.713, 11.6], [11.918, 0.916, 7.456], [8.8, 2.068, 0.359], [3.447, 3.995, 4.058], [0.822, 11.275, 2.97], [9.506, 8.455, 9.815], [10.608, 2.846, 11.216], [8.163, 3.855, 3.781], [6.22, 1.105, 2.948], [10.732, 12.012, 9.294], [7.86, 1.256, 6.568]]}}, "structure_relaxed_by_dft": {"cubic_cell_side_angstrom": 12.056, "positions_angstrom": {"N": [[4.622, 10.701, 1.472], [3.185, 9.983, 11.369], [1.71, 11.757, 4.307], [0.152, 9.725, 3.26], [2.558, 8.753, 1.891], [10.356, 8.371, 5.283], [11.505, 0.287, 2.882], [5.924, 10.34, 10.954], [1.715, 11.297, 1.47], [0.16, 10.277, 5.981]], "Si": [[3.488, 7.276, 1.541], [9.809, 2.072, 9.343], [6.828, 11.741, 10.4], [4.874, 3.34, 5.781], [1.476, 9.561, 8.998], [4.392, 5.05, 7.304], [8.737, 7.66, 5.268], [4.822, 11.29, 3.095], [5.653, 7.613, 0.604], [5.528, 6.844, 6.415], [3.542, 1.462, 6.044], [4.523, 9.518, 10.282], [3.442, 0.922, 9.741], [11.551, 6.827, 2.614], [7.278, 8.495, 3.575], [1.246, 8.41, 3.028], [3.613, 9.963, 8.077], [5.97, 9.92, 0.613], [9.693, 8.292, 1.52], [11.393, 5.277, 4.415], [11.639, 2.945, 4.943], [6.686, 11.925, 8.022], [11.781, 9.61, 7.528], [7.477, 7.681, 7.334], [10.896, 11.088, 11.343], [0.986, 7.88, 10.619], [0.839, 6.306, 5.882], [1.82, 3.036, 5.642], [2.105, 4.832, 7.061], [0.803, 11.926, 0.096], [1.367, 11.518, 5.992], [6.801, 5.268, 2.561], [11.164, 9.79, 4.672], [7.694, 10.012, 7.208], [7.994, 3.038, 8.292], [7.834, 6.869, 1.209], [8.177, 10.274, 1.481], [7.368, 3.796, 11.651], [3.014, 10.182, 1.035], [7.636, 7.238, 9.68], [2.349, 7.692, 4.904], [1.036, 3.17, 1.644], [5.433, 7.339, 10.357], [5.822, 6.668, 4.132], [9.22, 5.348, 5.217], [5.366, 1.431, 10.946], [11.236, 7.607, 6.676], [10.769, 5.185, 11.438], [5.382, 9.713, 4.644], [0.667, 2.101, 11.738], [9.689, 10.23, 8.343], [8.716, 11.85, 11.824], [3.161, 0.573, 3.951], [10.259, 11.857, 4.056], [11.361, 3.168, 7.974], [5.483, 4.279, 0.873], [6.741, 2.378, 4.907], [1.079, 4.247, 8.972], [7.478, 10.476, 4.976], [4.87, 5.193, 9.564], [4.328, 0.114, 7.741], [3.105, 2.368, 2.432], [2.319, 2.87, 10.35], [9.235, 2.282, 2.554], [2.17, 11.16, 10.498], [8.509, 5.753, 11.333], [5.086, 2.059, 1.191], [11.982, 6.07, 9.682], [11.5, 2.04, 2.853], [8.186, 11.892, 3.129], [3.598, 6.245, 3.607], [9.48, 4.622, 7.429], [2.169, 6.323, 11.973], [4.047, 8.64, 6.211], [0.358, 5.371, 1.048], [3.577, 4.576, 11.356], [10.153, 6.621, 8.408], [6.231, 3.305, 9.751], [10.222, 1.224, 5.917], [11.001, 8.757, 11.599], [12.018, 0.967, 7.4], [8.779, 2.079, 0.344], [3.389, 3.972, 4.077], [0.79, 11.284, 2.936], [9.541, 8.474, 9.827], [10.625, 2.907, 11.293], [8.129, 3.863, 3.802], [6.238, 1.069, 3.017], [10.76, 12.043, 9.194], [7.94, 1.403, 6.664]]}}, "run_times": ["melt and quenches on learned NEPs in LAMMPS, and an anneal on PET-MAD-S 1.6, 6 runs (100 atoms): 2,035 to 5,543 s each on 4 vCPUs (AMD EPYC, Intel Xeon).", "r²SCAN+rVV10 relaxation in VASP, 6 runs (100 atoms): 343 to 865 s each on 16 vCPUs (AMD EPYC, Intel Xeon).", "r²SCAN response to a field in VASP, 2 runs (100 atoms): 2,113 to 2,628 s each on 16 vCPUs (AMD EPYC).", "r²SCAN+rVV10 force constants in VASP, 2 runs (100 atoms): 500 to 930 s each on 16 vCPUs (AMD EPYC, Intel Xeon).", "r²SCAN+rVV10 elastic constants in VASP, 6 runs (100 atoms): 803 to 1,310 s each on 16 vCPUs (AMD EPYC, Intel Xeon).", "HSE06 levels in VASP, 4 runs (100 atoms): 110 to 147 s each on 16 vCPUs (AMD EPYC, Intel Xeon).", "r²SCAN optical spectrum in VASP, 4 runs (100 atoms): 371 to 936 s each on 16 vCPUs (AMD EPYC, Intel Xeon).", "r²SCAN response to a field in VASP, with no result, 2 runs: 62 to 81 s each on 16 vCPUs (AMD EPYC, Intel Xeon)."]}